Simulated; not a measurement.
{"formula": "LiSrTa2O6F", "space_group": "Imma", "property": "Bader charges", "method": {"name": "r²SCAN, with Bader's analysis of the density", "program": "our DFT code", "known_error": "In our tests on over 100 crystals, our DFT code's and VASP's mean charges of an element differed by 0.01 e in the median, and by about 0.3 e at most, in perchlorates, where our DFT code's match a calculation with all the electrons."}, "notes": ["A Bader charge is not an oxidation state: in a salt it's usually smaller, and in an alloy it also counts how the atoms share the space.", "Our own script averages the atoms' charges, and gives any maximum of the density on a bond between two like atoms of a non-metal or metalloid to those atoms.", "The values leave out spin–orbit coupling.", "The remaining notes are on the crystal's structure and ground state.", "In a wide-gap oxide of Ti, V, Nb, Ta, Mo or W, the gap in r²SCAN is typically 0 to 15% below the measured edge of absorption, by our tests."], "values": {"mean_charges_e": {"Li": 0.94, "Sr": 1.68, "Ta": 3.07, "O": -1.31, "F": -0.88}, "mean_basin_volumes_Å3": {"Li": 4.1, "Sr": 16.4, "Ta": 8.9, "O": 14.5, "F": 17.6}}, "structure": {"cell": {"a": 7.352, "b": 7.449, "c": 10.438}, "sites": [["Li", "4c", 0.25, 0.25, 0.25], ["Sr", "4a", 0, 0, 0], ["Ta", "4b", 0, 0, 0.5], ["Ta", "4d", 0.25, 0.25, 0.75], ["O", "4e", 0, 0.25, 0.4384], ["O", "4e", 0, 0.25, 0.8212], ["O", "16j", 0.1941, 0.0603, 0.6244], ["F", "4e", 0, 0.25, 0.1502]], "relaxed_in": "r²SCAN", "starting_structure": "a calculated one from the Materials Project"}, "ground_state": {"method": "r²SCAN", "program": "our DFT code", "energy_above_hull_meV_per_atom": 30, "magnetic_order": "none"}, "run_times": {"this_property": ["Our DFT code, r²SCAN single point with Bader charges (22 atoms, 5×5×5 k-mesh): 28 s on 4 vCPUs (AMD EPYC)."]}}